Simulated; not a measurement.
{"material": "amorphous Ta₀.₉Nb₀.₁O₂.₁₄N₀.₂₄ on monolayer WSe₂", "family": "amorphous insulators on monolayer channels", "design": {"channel": "WSe2", "host": "Ta", "guest": "Nb", "share": 0.1, "nitrogen": 0.1}, "what": "one periodic stack of amorphous Ta₀.₉Nb₀.₁O₂.₁₄N₀.₂₄ and monolayer WSe₂, with two interfaces", "formula": "Nb4Ta31W12H8N9O78Se24", "method": "A stack is periodic, with one perfect trigonal prismatic sheet of 12 formula units between the two faces of a film of the insulator. The film was melted and quenched alone by the learned potential PET-MAD, with every mass set to 25 u, and four hydrogens on each face, which extra anions balance (two H₂O in an oxide). Restraints kept it within 21 Å, the anions apart, and each hydrogen on an anion near its face. That potential, with D3's dispersion, laid the sheet on the film and set the stack's height. Then r²SCAN+rVV10 relaxed its atoms for up to about eight steps at Γ, and r²SCAN at one other k-point lined up the sheet and the film's middle by the potentials at their atoms. The insulator's edges are medians over 6 cells of the glass alone, which PET-MAD quenched and r²SCAN relaxed. They are from PBE0 with 1/ε∞ of exact exchange, in one snapshot of PET-MAD's zero-point and 300 K vibrations. The sheet is cut from the 2H crystal, as r²SCAN+rVV10 relaxes that. Its edges are the free sheet's in HSE06, each moved as spin–orbit coupling moves r²SCAN's. The code is our DFT code, but for the crystal, the spin–orbit shifts and the glass's ε∞, which are VASP's.", "check_against_measurements": {"summary": "This method failed its check, against 20 barriers for holes by photoemission on MoS₂ and WS₂ of one or more layers. A change of insulator was 1.31 eV off (root mean square), where 0.5 was allowed and predicting no change gives 1.28. The values were 1.0 eV off, and the worst, one each of TiO₂ and ZnO, 2.5 eV. Three changes of channel on silica were 0.95 eV off, against 0.57. Six conduction edges by internal photoemission were from 0.4 eV too low to 1.4 eV too high. These figures are from before hydrogen was tethered to the anions in the melt. The channel's gap, which the barrier for electrons subtracts, is unchecked, as are the density, the permittivity and the bonds.", "properties": {}}, "caveats": ["The barriers rest on the dipoles of the film's faces, which the potential and the assumed amount of hydrogen set, and the standard errors leave that out. The potential feels no long-range field, and nothing keeps a film unpolarised. So a stack's barriers are for the film's middle, between faces whose own can differ by 2 eV. An insulator that is grown on a sheet may meet it quite differently, and its screening of the sheet's gap isn't included.", "A stack has a gap if r²SCAN gives it over 0.3 eV at its one k-point. The others are averaged in, and the mean is unsound if they are the majority.", "By our own rule, a cell is partly crystallised if its cations' strongest Bragg peak is over half a perfect crystal's. Glassy ones have 0.15 to 0.4 of it, and some lie between.", "The hybrid's gaps of these glasses can miss those of real films by about 2 eV either way. Silica's is 9.9 eV against a measured 8.9 (Afanas'ev and Stesmans, 2000).", "The quick quench leaves defects in some films, such as molecules of water, or silicon with under four anions."], "this_stack": {"electron_barrier_ev": 0.422, "hole_barrier_ev": 2.408, "r2scan_gap_at_one_k_point_ev": 0.129}, "mean_of_all_stacks": {"electron_barrier_ev": 0.077, "hole_barrier_ev": 2.743, "percent_with_a_gap": 87.5}, "partly_crystallised": false, "strongest_bragg_peak_of_the_cations": 0.356, "closest_pair_across_without_hydrogen": {"atoms": "Se–O", "angstrom": 3.09}, "hydrogens_on_no_anion": 0, "oxygens_with_two_or_more_hydrogens": 1, "quench_ps": 14.1, "structure_from_learned_potential": {"lattice_angstrom": [[11.424, 0.0, 0.0], [-5.712, 9.894, 0.0], [0.0, 0.0, 26.974]], "sites_fractional": [["W", 0.159, 0.6442, 0.0582], ["Se", 0.8261, 0.3117, 0.9967], ["Se", 0.8258, 0.3108, 0.1199], ["W", 0.3254, 0.9774, 0.0581], ["Se", 0.9926, 0.6444, 0.9966], ["Se", 0.993, 0.6441, 0.1204], ["W", 0.1586, 0.1439, 0.0583], ["Se", 0.8271, 0.8119, 0.9991], ["Se", 0.8264, 0.8119, 0.1203], ["W", 0.3255, 0.4786, 0.0581], ["Se", 0.9922, 0.1445, 0.9968], ["Se", 0.9926, 0.1453, 0.1199], ["W", 0.4918, 0.8108, 0.0579], ["Se", 0.1593, 0.478, 0.9963], ["Se", 0.1593, 0.478, 0.12], ["W", 0.4933, 0.3116, 0.0583], ["Se", 0.159, 0.9777, 0.9966], ["Se", 0.1591, 0.9775, 0.1196], ["W", 0.6585, 0.6439, 0.0591], ["Se", 0.3257, 0.3109, 0.997], ["Se", 0.3261, 0.3117, 0.1193], ["W", 0.8252, 0.979, 0.0587], ["Se", 0.4935, 0.6445, 0.9966], ["Se", 0.4915, 0.6446, 0.12], ["W", 0.6594, 0.1445, 0.0581], ["Se", 0.3255, 0.8111, 0.9963], ["Se", 0.3254, 0.8109, 0.1197], ["W", 0.8264, 0.4781, 0.0585], ["Se", 0.4926, 0.1448, 0.9966], ["Se", 0.4924, 0.1443, 0.1195], ["W", 0.9941, 0.8108, 0.0587], ["Se", 0.6598, 0.4787, 0.997], ["Se", 0.6592, 0.4774, 0.1204], ["W", 0.9928, 0.312, 0.0582], ["Se", 0.6593, 0.9778, 0.9964], ["Se", 0.6571, 0.9768, 0.1195], ["O", 0.4793, 0.6442, 0.8444], ["O", 0.5091, 0.0661, 0.2609], ["O", 0.5148, 0.2822, 0.6242], ["O", 0.4132, 0.7963, 0.2688], ["O", 0.8545, 0.2645, 0.5357], ["O", 0.3862, 0.9779, 0.5423], ["N", 0.5589, 0.1822, 0.3701], ["Ta", 0.7027, 0.1551, 0.388], ["O", 0.2969, 0.1163, 0.215], ["Ta", 0.6386, 0.627, 0.8431], ["Ta", 0.3667, 0.1156, 0.2726], ["O", 0.6756, 0.9232, 0.6872], ["O", 0.2997, 0.3339, 0.654], ["Nb", 0.955, 0.0801, 0.4429], ["Ta", 0.2151, 0.3398, 0.5214], ["O", 0.7057, 0.7039, 0.7819], ["O", 0.5887, 0.6315, 0.6903], ["O", 0.9887, 0.4659, 0.7646], ["Ta", 0.7181, 0.4047, 0.6306], ["O", 0.0964, 0.4247, 0.6503], ["N", 0.3024, 0.0977, 0.6914], ["O", 0.6175, 0.9897, 0.4328], ["Ta", 0.3052, 0.0797, 0.5212], ["Ta", 0.3312, 0.1939, 0.6326], ["O", 0.1232, 0.1467, 0.8805], ["O", 0.0688, 0.2748, 0.7531], ["Ta", 0.4102, 0.8515, 0.5864], ["O", 0.188, 0.2868, 0.2329], ["O", 0.1287, 0.948, 0.5084], ["Ta", 0.6368, 0.0858, 0.6869], ["N", 0.1115, 0.3297, 0.3346], ["Ta", 0.8924, 0.2834, 0.7839], ["Ta", 0.4695, 0.6091, 0.5168], ["O", 0.93, 0.6808, 0.7462], ["O", 0.2059, 0.1244, 0.7849], ["Nb", 0.5634, 0.303, 0.4249], ["O", 0.2156, 0.0192, 0.5952], ["O", 0.49, 0.7848, 0.5459], ["Nb", 0.524, 0.7474, 0.6953], ["O", 0.5312, 0.0016, 0.6266], ["O", 0.7209, 0.2856, 0.4443], ["O", 0.3732, 0.4455, 0.4791], ["O", 0.8533, 0.8452, 0.6943], ["O", 0.0811, 0.2601, 0.5759], ["O", 0.9432, 0.6745, 0.4011], ["O", 0.475, 0.1971, 0.7921], ["N", 0.1628, 0.8493, 0.3352], ["Ta", 0.1222, 0.2028, 0.2945], ["O", 0.0131, 0.4593, 0.4125], ["O", 0.1308, 0.6584, 0.6982], ["O", 0.8793, 0.1979, 0.4342], ["O", 0.7645, 0.5683, 0.658], ["O", 0.4063, 0.175, 0.4638], ["O", 0.4601, 0.7463, 0.7583], ["Ta", 0.9391, 0.2886, 0.5974], ["O", 0.0519, 0.1432, 0.6769], ["O", 0.52, 0.3024, 0.2774], ["Ta", 0.3385, 0.5844, 0.7965], ["O", 0.7539, 0.3024, 0.8152], ["O", 0.9299, 0.9504, 0.5987], ["O", 0.3281, 0.5054, 0.5621], ["Nb", 0.8846, 0.0103, 0.6584], ["O", 0.7418, 0.7553, 0.8901], ["O", 0.7336, 0.0886, 0.2292], ["O", 0.9337, 0.0114, 0.3775], ["Ta", 0.009, 0.4147, 0.346], ["N", 0.0872, 0.5911, 0.314], ["O", 0.6915, 0.4234, 0.5611], ["O", 0.8092, 0.5283, 0.3113], ["O", 0.9571, 0.2124, 0.8336], ["O", 0.6894, 0.8586, 0.2713], ["Ta", 0.0755, 0.6169, 0.6336], ["O", 0.2182, 0.639, 0.8095], ["O", 0.2132, 0.8646, 0.7674], ["O", 0.4137, 0.7408, 0.6449], ["Ta", 0.1701, 0.3498, 0.6922], ["O", 0.6278, 0.6167, 0.534], ["O", 0.026, 0.7509, 0.6202], ["O", 0.1013, 0.4095, 0.4968], ["O", 0.4893, 0.0318, 0.7274], ["O", 0.8507, 0.95, 0.4815], ["O", 0.1279, 0.1876, 0.4743], ["O", 0.6709, 0.4633, 0.7464], ["O", 0.6931, 0.2705, 0.6777], ["N", 0.9073, 0.4494, 0.6148], ["O", 0.9015, 0.5141, 0.4967], ["O", 0.4915, 0.7043, 0.4544], ["Ta", 0.6711, 0.3521, 0.3179], ["O", 0.5201, 0.4342, 0.8352], ["Ta", 0.9765, 0.6905, 0.3379], ["Ta", 0.5471, 0.8235, 0.4025], ["O", 0.7566, 0.5364, 0.8475], ["O", 0.2481, 0.1544, 0.3158], ["Ta", 0.2662, 0.7561, 0.3168], ["O", 0.2579, 0.4011, 0.8244], ["N", 0.8146, 0.2876, 0.3369], ["O", 0.7476, 0.3256, 0.2445], ["O", 0.7855, 0.1504, 0.7383], ["O", 0.6761, 0.7959, 0.3707], ["O", 0.3787, 0.7697, 0.3716], ["O", 0.0138, 0.6688, 0.8368], ["O", 0.3128, 0.2374, 0.5514], ["Ta", 0.0815, 0.6707, 0.7698], ["Ta", 0.0285, 0.8748, 0.5727], ["Ta", 0.8209, 0.8967, 0.3212], ["O", 0.9469, 0.0576, 0.2823], ["O", 0.8909, 0.7893, 0.3086], ["Ta", 0.6277, 0.3672, 0.8035], ["Ta", 0.7695, 0.6657, 0.719], ["O", 0.2203, 0.7084, 0.5884], ["O", 0.5877, 0.4121, 0.3696], ["Ta", 0.762, 0.557, 0.5139], ["Ta", 0.9288, 0.3736, 0.4747], ["Ta", 0.586, 0.9558, 0.2717], ["O", 0.64, 0.9952, 0.3393], ["O", 0.3008, 0.4993, 0.7299], ["O", 0.6517, 0.4752, 0.4598], ["O", 0.8973, 0.7363, 0.5337], ["Ta", 0.3253, 0.0545, 0.7548], ["N", 0.823, 0.1343, 0.6352], ["Ta", 0.1323, 0.22, 0.8173], ["N", 0.2634, 0.9193, 0.2987], ["H", 0.6972, 0.3331, 0.2171], ["H", 0.812, 0.0775, 0.2273], ["H", 0.7504, 0.2412, 0.2381], ["H", 0.2307, 0.2488, 0.212], ["H", 0.0728, 0.1432, 0.91], ["H", 0.0641, 0.6655, 0.8649], ["H", 0.8581, 0.5877, 0.8461], ["H", 0.7779, 0.7748, 0.9239]]}, "structure_after_r2scan": {"lattice_angstrom": [[11.424, 0.0, 0.0], [-5.712, 9.894, 0.0], [0.0, 0.0, 26.974]], "sites_fractional": [["W", 0.1768, 0.5978, 0.0643], ["Se", 0.8437, 0.2648, 0.0026], ["Se", 0.8445, 0.2655, 0.1261], ["W", 0.3437, 0.9319, 0.0646], ["Se", 0.0106, 0.5983, 0.0024], ["Se", 0.0108, 0.5977, 0.1267], ["W", 0.1773, 0.0979, 0.0648], ["Se", 0.8451, 0.7653, 0.0043], ["Se", 0.8441, 0.7649, 0.1266], ["W", 0.3439, 0.432, 0.0641], ["Se", 0.0103, 0.0981, 0.0031], ["Se", 0.0107, 0.0988, 0.1269], ["W", 0.5103, 0.7643, 0.0642], ["Se", 0.1769, 0.4315, 0.0022], ["Se", 0.1777, 0.432, 0.1264], ["W", 0.5101, 0.2646, 0.0644], ["Se", 0.1775, 0.9319, 0.0026], ["Se", 0.1775, 0.9314, 0.1269], ["W", 0.6759, 0.5977, 0.0647], ["Se", 0.3434, 0.2643, 0.0024], ["Se", 0.3441, 0.2662, 0.1261], ["W", 0.8434, 0.9322, 0.065], ["Se", 0.5106, 0.5981, 0.0021], ["Se", 0.5096, 0.5979, 0.1266], ["W", 0.6769, 0.0979, 0.0647], ["Se", 0.3436, 0.7651, 0.0026], ["Se", 0.3436, 0.7646, 0.1263], ["W", 0.8442, 0.432, 0.0644], ["Se", 0.5105, 0.0981, 0.0026], ["Se", 0.5103, 0.0982, 0.1268], ["W", 0.0123, 0.7649, 0.0649], ["Se", 0.6768, 0.4317, 0.0026], ["Se", 0.6768, 0.4314, 0.1262], ["W", 0.011, 0.2655, 0.0645], ["Se", 0.6772, 0.9317, 0.0026], ["Se", 0.6754, 0.9301, 0.1264], ["O", 0.4758, 0.6587, 0.8427], ["O", 0.4998, 0.0746, 0.2619], ["O", 0.5046, 0.2868, 0.6195], ["O", 0.4019, 0.802, 0.2648], ["O", 0.8426, 0.2713, 0.5313], ["O", 0.3831, 0.997, 0.5409], ["N", 0.5444, 0.1946, 0.3668], ["Ta", 0.6878, 0.1679, 0.3845], ["O", 0.2685, 0.1042, 0.2241], ["Ta", 0.6329, 0.6378, 0.8443], ["Ta", 0.36, 0.1281, 0.2791], ["O", 0.6677, 0.9352, 0.6865], ["O", 0.2975, 0.3507, 0.6521], ["Nb", 0.9678, 0.1094, 0.4311], ["Ta", 0.2097, 0.3561, 0.5193], ["O", 0.7056, 0.7176, 0.7838], ["O", 0.5818, 0.6445, 0.6913], ["O", 0.9855, 0.4786, 0.7626], ["Ta", 0.7089, 0.4173, 0.6292], ["O", 0.0937, 0.4433, 0.6492], ["N", 0.3013, 0.117, 0.6906], ["O", 0.6095, 0.0053, 0.4301], ["Ta", 0.2996, 0.0958, 0.519], ["Ta", 0.3233, 0.2071, 0.6306], ["O", 0.1229, 0.1665, 0.8793], ["O", 0.07, 0.2935, 0.7521], ["Ta", 0.4043, 0.8667, 0.5842], ["O", 0.1776, 0.2832, 0.2427], ["O", 0.1257, 0.9627, 0.5062], ["Ta", 0.6325, 0.1003, 0.6849], ["N", 0.1015, 0.3373, 0.34], ["Ta", 0.8892, 0.2966, 0.782], ["Ta", 0.4652, 0.6264, 0.5146], ["O", 0.9258, 0.691, 0.7436], ["O", 0.203, 0.1388, 0.7832], ["Nb", 0.5576, 0.3219, 0.4217], ["O", 0.2085, 0.0343, 0.5935], ["O", 0.4811, 0.7997, 0.5416], ["Nb", 0.5153, 0.7592, 0.6944], ["O", 0.5252, 0.0151, 0.6257], ["O", 0.7107, 0.2985, 0.4409], ["O", 0.3655, 0.465, 0.4758], ["O", 0.845, 0.8559, 0.6944], ["O", 0.0776, 0.2781, 0.5733], ["O", 0.9204, 0.6716, 0.3921], ["O", 0.4692, 0.2092, 0.7924], ["N", 0.1574, 0.857, 0.3342], ["Ta", 0.1044, 0.1988, 0.3043], ["O", 0.009, 0.479, 0.4117], ["O", 0.125, 0.6725, 0.6955], ["O", 0.8755, 0.2137, 0.4268], ["O", 0.7519, 0.5775, 0.6577], ["O", 0.4023, 0.1941, 0.4617], ["O", 0.4534, 0.7653, 0.7573], ["Ta", 0.9307, 0.3029, 0.5936], ["O", 0.0498, 0.1615, 0.6764], ["O", 0.5135, 0.313, 0.2747], ["Ta", 0.3356, 0.6011, 0.7947], ["O", 0.7507, 0.3144, 0.8138], ["O", 0.9253, 0.9556, 0.6021], ["O", 0.3195, 0.5215, 0.5592], ["Nb", 0.8788, 0.0295, 0.6595], ["O", 0.7281, 0.7567, 0.896], ["O", 0.7246, 0.0943, 0.2277], ["O", 0.9687, 0.0479, 0.3639], ["Ta", 0.0011, 0.4264, 0.3466], ["N", 0.0832, 0.5984, 0.3124], ["O", 0.6846, 0.4413, 0.5595], ["O", 0.8062, 0.5443, 0.2993], ["O", 0.9527, 0.2234, 0.831], ["O", 0.6763, 0.8611, 0.2703], ["Ta", 0.0702, 0.6224, 0.6302], ["O", 0.2139, 0.6536, 0.8085], ["O", 0.2103, 0.8797, 0.7652], ["O", 0.4117, 0.755, 0.6414], ["Ta", 0.1671, 0.3666, 0.69], ["O", 0.6188, 0.6294, 0.5345], ["O", 0.0166, 0.7554, 0.616], ["O", 0.0898, 0.4201, 0.4944], ["O", 0.4851, 0.0453, 0.7265], ["O", 0.8601, 0.9693, 0.4645], ["O", 0.1276, 0.2069, 0.4696], ["O", 0.6612, 0.4732, 0.7471], ["O", 0.6804, 0.2831, 0.6773], ["N", 0.8949, 0.4568, 0.6139], ["O", 0.8906, 0.5243, 0.4943], ["O", 0.5076, 0.7239, 0.4515], ["Ta", 0.6713, 0.3725, 0.313], ["O", 0.5175, 0.4461, 0.8381], ["Ta", 0.9745, 0.6999, 0.3307], ["Ta", 0.5563, 0.8422, 0.3997], ["O", 0.754, 0.5485, 0.8474], ["O", 0.245, 0.1659, 0.3233], ["Ta", 0.2678, 0.7663, 0.3162], ["O", 0.2581, 0.4169, 0.8222], ["N", 0.8049, 0.3054, 0.3349], ["O", 0.7376, 0.3298, 0.2394], ["O", 0.7863, 0.1655, 0.735], ["O", 0.7014, 0.834, 0.371], ["O", 0.3838, 0.7722, 0.3683], ["O", 0.007, 0.6814, 0.8335], ["O", 0.3022, 0.253, 0.5486], ["Ta", 0.08, 0.6848, 0.7658], ["Ta", 0.0217, 0.8858, 0.5715], ["Ta", 0.8224, 0.9096, 0.3135], ["O", 0.93, 0.0717, 0.275], ["O", 0.8971, 0.8068, 0.299], ["Ta", 0.6238, 0.3799, 0.8039], ["Ta", 0.7652, 0.6821, 0.7189], ["O", 0.2179, 0.7278, 0.5856], ["O", 0.6001, 0.4372, 0.3661], ["Ta", 0.7553, 0.5737, 0.5123], ["Ta", 0.9171, 0.3836, 0.4724], ["Ta", 0.5755, 0.9641, 0.2691], ["O", 0.6312, 0.0082, 0.3365], ["O", 0.3004, 0.5174, 0.7278], ["O", 0.6425, 0.4905, 0.4584], ["O", 0.8892, 0.7539, 0.5295], ["Ta", 0.3238, 0.069, 0.7535], ["N", 0.8162, 0.153, 0.6326], ["Ta", 0.131, 0.2363, 0.8151], ["N", 0.2821, 0.9412, 0.3122], ["H", 0.6797, 0.3315, 0.2136], ["H", 0.8072, 0.0891, 0.2302], ["H", 0.7389, 0.2438, 0.2347], ["H", 0.2124, 0.2351, 0.2229], ["H", 0.0639, 0.1536, 0.9069], ["H", 0.0598, 0.6775, 0.8606], ["H", 0.8559, 0.6009, 0.8433], ["H", 0.7767, 0.7584, 0.9257]]}, "definitions": "The barrier for holes is the channel's valence edge less the insulator's, and that for electrons is the insulator's conduction edge less the channel's. By our own rule, the glass's valence edge passes over one filled level for every 20 anions, which in oxides usually puts it 0.2 to 0.7 eV under the highest, and with nitrogen can put it further. Its conduction edge passes over up to as many empty levels that are spread over fewer than ten atoms.", "run_times": ["r²SCAN and HSE06 on the channel in our DFT code, 2 runs (3 to 12 atoms): 24 to 45 s each on 16 vCPUs (AMD EPYC, Intel Xeon).", "melt, quench and vibrations of the glass with PET-MAD, 6 runs (98 atoms): 1,876 to 2,404 s each on 4 vCPUs (AMD EPYC).", "r²SCAN relaxation of the glass in our DFT code, 6 runs (98 atoms): 237 to 510 s each on 16 vCPUs (AMD EPYC, Intel Xeon).", "levels of the glass in our DFT code, once with HSE06 and twice with dielectric-dependent PBE0, 6 runs (98 atoms): 251 to 741 s each on 16 vCPUs (AMD EPYC, Intel Xeon).", "melt and quench of the film with PET-MAD, 16 runs (130 atoms): 997 to 2,521 s each on 4 vCPUs (AMD EPYC, Intel Xeon).", "relaxation of the sheet on the film with PET-MAD and D3, 16 runs (166 atoms): 310 to 931 s each on 4 vCPUs (AMD EPYC, Intel Xeon).", "r²SCAN+rVV10 relaxation of the stack in our DFT code, 16 runs (166 atoms): 125 to 437 s each on 16 vCPUs (AMD EPYC, Intel Xeon)."]}